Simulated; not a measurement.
{"formula": "LiScVF6", "space_group": "P4_2nm", "property": "relaxed structure and formation energy", "method": {"name": "r²SCAN+U (U = 1 eV on V)", "program": "dft", "known_error": "On oxides and halides with a U in our tests, it missed measured formation enthalpies by 0.03 eV per atom and volumes by 1% on average. Its competing phases and elements may have used any of our builds. Put on one zero, their energies agreed within 0.13 meV per atom in nine of ten, but about one magnetic run in fifty ended in another state."}, "notes": ["A learned potential took the relaxation's first steps, and DFT finished it. No distortion of lower symmetry was looked for, except any that an order of spins or orbitals brings, so the crystal may be unstable against one.", "The hull is built from a list of measured and predicted phases of these elements, in the same method. Most of those were relaxed by a learned potential and then loosely by DFT, which in a few left the potential's cell as it was.", "The energies of the metals with a U, and of O₂, F₂ and Cl₂, each have a shift that is fitted to measured formation enthalpies.", "In our tests on fluorides of Cr and Co, the method favoured the metal's higher valence by about 0.2 eV per metal atom, which bears on the energy above the hull.", "A label such as F1 counts that element's sites, in the structure's order.", "The formation energy is relative to bcc Li, hcp Sc (ferromagnetic in r²SCAN, unlike the real metal; the moments lower that metal by about 40 meV per Sc atom), V's fitted energy and F₂'s fitted energy.", "In our tests on five chlorides and bromides, the gap in r²SCAN with a U was up to 1.5 eV too narrow. We have tested no fluoride, whose gap may be several eV too narrow.", "r²SCAN+U can choose the wrong magnetic order, or give one to a crystal that really has none."], "caution": "Some of these results are doubtful; see the notes after them.", "structure": {"cell": {"a": 4.771, "c": 9.406}, "sites": [["Li", "2a", 0, 0, 0], ["Sc", "2a", 0, 0, 0.3343], ["V", "2a", 0, 0, 0.6684], ["F", "4c", 0.1934, 0.1934, 0.1706], ["F", "4c", 0.1985, 0.1985, 0.4963], ["F", "4c", 0.2001, 0.2001, 0.8364]], "relaxed_in": "r²SCAN+U (U = 1 eV on V)", "before_relaxation": {"source": "a calculated one from the Alexandria database", "space_group": "P4_2nm", "cell": {"a": 4.856, "c": 9.57}, "sites": [["Li", "2a", 0, 0, 0], ["Sc", "2a", 0, 0, 0.3343], ["V", "2a", 0, 0, 0.6689], ["F", "4c", 0.1929, 0.1929, 0.1724], ["F", "4c", 0.1964, 0.1964, 0.4953], ["F", "4c", 0.2021, 0.2021, 0.8361]]}}, "values": {"formation_energy_eV_per_atom": -3.604, "energy_above_hull_meV_per_atom": 10, "band_gap_eV": 2.38, "gap_is_direct": true, "least_direct_gap_eV": 2.38, "density_g_per_cm3": 3.36, "volume_Å3_per_atom": 11.89, "magnetic_order": "ferromagnetic", "kind_of_order_is_decided_in_this_method": false, "net_moment_μB_per_formula_unit": 3.0, "dimensions_of_bonding": 3, "is_polar": true, "nearest_neighbours_Å": {"Sc–F": 2.02, "Li–F": 2.03, "V–F": 2.07}, "neighbours": {"Li": "6 F (2 at 2.03, 2 at 2.05 and 2 at 2.07 Å) [LiF₆ octahedron, angles 78 to 100°]", "Sc": "6 F (4 at 2.02 and 2 at 2.03 Å) [ScF₆ octahedron, angles 81 to 98°]", "V": "6 F (2 at 2.07, 2 at 2.08 and 2 at 2.10 Å) [VF₆ octahedron, angles 79 to 100°]", "F1": "1 Sc at 2.02 Å, 1 Li at 2.07 Å and 1 V at 2.07 Å", "F2": "1 Sc at 2.03 Å, 1 Li at 2.03 Å and 1 V at 2.10 Å", "F3": "1 Sc at 2.02 Å, 1 Li at 2.05 Å and 1 V at 2.08 Å"}, "shortest_distances_of_other_pairs_Å": {"Li–V": 3.12, "Sc–V": 3.14, "Li–Sc": 3.14}, "lowest_mixture_of_other_formulas": [{"formula": "LiScF4", "space_group": "I4_1/a", "share_of_atoms": 0.667, "formation_energy_eV_per_atom": -3.918, "structure_is_from": "the Materials Project"}, {"formula": "VF2", "space_group": "P4_2/mnm", "share_of_atoms": 0.333, "formation_energy_eV_per_atom": -2.998, "structure_is_from": "the Materials Project"}], "energy_above_that_mixture_meV_per_atom": 7}, "notes_on_the_results": {"notes": ["The lowest orders that were compared lie within 1 meV per magnetic atom of each other, so in this method the crystal would order only below about 10 K, if at all, unless other pairs of spins couple more strongly.", "Through its 6 F, Li shares edges with 1 Sc and 1 V, and corners with 4 Sc and 4 V. Through its 6 F, Sc shares edges with 1 Li and 1 V, and corners with 4 Li and 4 V. Through its 6 F, V shares edges with 1 Li and 1 Sc, and corners with 4 Li and 4 Sc.", "The crystal lies 10 meV per atom above another structure of this formula, one built by analogy with a form of LiMnVF₆, in space group P321. That structure has a formation energy of −3.614 eV per atom and 11.5 Å³ per atom, and is listed with 27 atoms in its primitive cell. On its own mesh of k-points, that structure's gap is 2.4 eV in r²SCAN+U (a full calculation may find another magnetic order, and a gap that differs by about 1 eV).", "The magnetic order is undecided, since the lowest states are too close to rank with confidence.", "The gap depends on the order: in r²SCAN+U and on the same k-points, another state, with opposed spins and no net moment, has a gap that is 0.06 eV wider.", "Occupations of the d shells' natural orbitals, out of 1 for each spin, with U = 1 eV on V: V, majority 0.99 × 3, 0.11 × 2 and minority 0.10, 0.09, 0.03 × 3.", "The band gap is direct, at Γ. Both edges of the gap belong to the majority spin."]}, "run_times": {"relaxation_and_ground_state": ["The learned potential PET-OMat, first guess at the structure, which DFT may not use (18 atoms): 10 s on 4 vCPUs (Intel Xeon).", "r²SCAN+U single point, 8 runs: from 11 s (18 atoms, 75 k-points, light settings) to 38 s (18 atoms, 192 k-points, spin-polarised) on 4 vCPUs (Intel Xeon), summing to 3.2 min.", "r²SCAN+U single point, 4 runs (spin-polarised): from 8 s to 19 s (both of those: 36 atoms, 32 k-points, light settings) on 16 vCPUs, summing to 51 s.", "r²SCAN+U relaxation (18 atoms, 75 k-points, spin-polarised, 5 steps): 10 s on 16 vCPUs (Intel Xeon).", "r²SCAN+U single point with band energies, 2 runs (18 atoms, 192 k-points, spin-polarised): 7 s (bands at 3 k-points) and 28 s (bands at 45 k-points) on 16 vCPUs.", "Together these used 39 vCPU-minutes."]}}